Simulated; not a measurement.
{"fragment": "N", "formula": "N", "covered_by": "N*, 14 in the cell, or 12.1 a nm²", "face": "Al₃Sc(111)", "about": "Part of a network of reactions for the thermal atomic layer deposition of Al3Sc on itself. The slab was cut from the crystal at rev-vdW-DF2's lattice (a = 4.094 Å), and is 7.3 Å thick, with its lowest 50% of atoms held and Al and Sc outermost. In rev-vdW-DF2 it had the lowest surface energy of 9 endings of 5 low-index faces that aren't polar, each in its smallest cell, at chemical potentials midway between those of the film's equilibria with its two neighbouring solids. In rev-vdW-DF2's tests of this slab with Cl, CO and an adatom, a finer k-mesh than the energies' moved an energy of adsorption by up to 0.03 eV (2.3%), a wider cell (where the site was the same) by 0.04 eV (2.8%), and more held layers by 0.11 eV (7.6%), where the percentages are of those energies' mean size.", "method": "Plane-wave PAW DFT in our DFT code. rev-vdW-DF2 made the structures and vibrations, from starts that learned potentials proposed, and r²SCAN+rVV10, optB88-vdW and RPBE are single points on those structures. optB88-vdW is close kin to rev-vdW-DF2, so their agreement shows little. RPBE has no dispersion, so it binds large fragments too weakly, to the slab and to each other. A star marks what is adsorbed. Energies are electronic, with no zero-point energy unless they say so. PET-MAD ran with D3 dispersion. The slab is Al48Sc16, with its lowest 32 atoms held, in a cell of 1.16 nm² by 22.5 Å, with a dipole correction. Its k-mesh is 2×2 shifted for structures and 3×3 shifted for energies, which are extrapolated from a Gaussian smearing of 0.2 eV. Each energy had a search for lower electronic states. rev-vdW-DF2's also tested for a magnet, and the other methods have spin only where it found one. In a bond or a structure the slab's atoms are marked (s) and the layer's (l), and z is from the slab's highest atom under the layer alone. Atoms count as bonded within 1.22 times the sum of their covalent radii plus 0.1 Å, and hollows of different stacking aren't told apart. Wavenumbers are with the slab held still, so by the reduced mass the stretch of a bond to one of its atoms is too low, by up to about half where that atom is much the lighter. The layer is held still too, so the stretch of a heavy atom's bond to one of its light atoms can be several times too low. The layer's copies are spectators, and whatever the equation names is added to them. Every structure has that same count, which stay whole on the slab but are arranged anew, and its energy is taken against the layer alone, as its own search arranged it, which needn't be the lowest way. What is added can squeeze the spectators into the rest of a small cell, which can cost more than on a wide face at this coverage. Only a metal atom that is added, bare or in a complex, may bond to spectators, and not if one of its ligands is their like. Any other bond to one counts as another species, and so as another step. Whether such a layer would form, or last at a process's temperature, isn't tested here.", "the_layer_alone_in_rev-vdW-DF2": {"copies_by_their_bonds": {"N to 2 Al and 1 Sc": 7, "N to 3 Al and 1 Sc": 4, "N to 3 Al and 2 Sc": 2, "N to 3 Al": 1}, "copies_under_a_slab_atom": 6, "it_rebuilds_the_face": "It moves atoms of the slab by up to about 1.8 Å."}, "known_errors": ["Against 9 binding energies of H, O and small molecules on Ru, Rh and Ir, derived from measurements, the mean absolute error was 0.33 eV (29% of the mean size) in rev-vdW-DF2, 0.49 (43%) in r²SCAN+rVV10, 0.33 (29%) in optB88-vdW and 0.29 (25%) in RPBE. In rev-vdW-DF2, all of them were too strong. RPBE's error is mostly that of NH₃ and two alkanes, which it binds too weakly or not at all. In rev-vdW-DF2, 7 differences between them of over 0.2 eV (0.61 on average) were 25% off, and 100% had the right sign. So rev-vdW-DF2 missed our pass mark (0.2 eV and 25%, with differences under 50% off and 85% right in sign). Trends between faces are barely tested. No measured case had a halogen, a precursor or a large ligand, or was on Mo or a compound.", "That check is of clean faces. Among spectators only two values were checked, water's binding among O on Ru and CO's barrier to burning among O on Rh (with 0.44 of a layer, against the measured 0.5), and the mean absolute error was 0.18 eV (20% of the mean size) in rev-vdW-DF2, 0.33 (37%) in r²SCAN+rVV10, 0.18 (21%) in optB88-vdW and 0.27 (30%) in RPBE. These are too few for a pass.", "A lower arrangement may exist. A fragment that is no step's reactant has seldom had such a start.", "Of 161 random states and tops on covered faces, a search twice as long from another seed found one lower by over 0.1 eV for 29 (18%), by 1.12 eV at most, and only a higher one for 25. It found one for 1 of the 2 that had none.", "In 14 random cases with no spin in the narrower cells, VASP's r²SCAN+rVV10 gave the saddles' heights over their two ends within 0.008 eV of this program's on average (1.0% of their mean size), and 0.04 eV at worst."], "search": "The learned potential PET-MAD relaxed 120 starts, and then 64 changes to the lowest. Some were set aside, as it bonded to a spectator (13 starts); two spectators came within bonding distance (3 starts); one of the slab's atoms left its site (1 start). Another learned potential relaxed the lowest again. DFT relaxed 4 of the proposed structures.", "reaction": "NH3(g) → N* + 1.5 H2(g)", "its_energy_eV": {"covered": {"rev-vdW-DF2": -1.61, "r²SCAN+rVV10": -1.76, "optB88-vdW": -1.85, "RPBE": -1.18, "range": "0.67 eV, 42% of their mean size (0.24 eV without RPBE)", "signs": "agree"}, "clean": {"rev-vdW-DF2": -0.36, "r²SCAN+rVV10": -0.25, "optB88-vdW": -0.56, "RPBE": 0.1}}, "rise_from_the_clean_face_eV": {"rev-vdW-DF2": -1.25, "r²SCAN+rVV10": -1.52, "optB88-vdW": -1.29, "RPBE": -1.27, "range": "0.27 eV, 20% of their mean size (0.27 eV without RPBE)", "signs": "agree"}, "in_rev-vdW-DF2": {"bonded": "N to 2 Al and 1 Sc", "bonded_on_the_clean_face": "N to 2 Al and 1 Sc", "bonds_to_the_slab_Å": {"N1–Al(s)": [1.78, 1.81], "N1–Sc(s)": [1.99]}, "bader_charge_e": -2.15, "work_function_eV": {"the_layer_alone": 3.51, "with_it": 3.56}, "wavenumbers_cm-1": "286 694 714", "to_the_nearest_spectators_Å": ["N1–N(l) 3.07", "N1–N(l) 3.14", "N1–N(l) 3.14"], "structure_Å": "N1 0.00 0.00 -0.34; Sc(s) 1.49 1.05 0.45; Al(s) -1.12 0.60 -1.63; Al(s) 0.36 -1.66 -0.90; N(l) -0.92 -2.41 -2.02; N(l) -1.58 2.39 -1.65; N(l) 1.70 -2.63 -0.20"}, "notes_on_the_results": {"doubts": ["N*, with the layer, moves an atom of the slab by about 2.29 Å, so it doesn't simply lie on the face as that was cut."]}, "run_times": ["a search for a fragment's layers with the learned potential PET-MAD (84 atoms): 2,096 s on 16 vCPUs (AMD EPYC).", "anneals by molecular dynamics, and relaxations with a learned potential, and not DFT (78 atoms): 78 s on one shared H100.", "relaxations with a learned potential, and not DFT, 2 runs (78 to 79 atoms): 1 to 2 s each on one shared H100.", "rev-vdW-DF2 relaxation of a slab in our DFT code, 9 runs (78 to 79 atoms): 46 to 89 s each on 16 vCPUs (AMD EPYC, Intel Xeon).", "rev-vdW-DF2 single point on a slab in our DFT code, with a search for lower electronic states, 5 runs (78 to 79 atoms): 14 to 204 s each on 16 vCPUs (AMD EPYC, Intel Xeon).", "a search for a fragment's poses with the learned potential PET-MAD (65 atoms): 46 s on 16 vCPUs (Intel Xeon).", "a search for a fragment's poses among spectators with the learned potential PET-MAD (79 atoms): 326 s on 16 vCPUs (Intel Xeon).", "r²SCAN+rVV10 single point on a slab in our DFT code, with a search for lower electronic states, 3 runs (78 to 79 atoms): 75 to 102 s each on 16 vCPUs (AMD EPYC, Intel Xeon).", "optB88-vdW single point on a slab in our DFT code, with a search for lower electronic states, 3 runs (78 to 79 atoms): 35 to 50 s each on 16 vCPUs (AMD EPYC, Intel Xeon).", "RPBE single point on a slab in our DFT code, with a search for lower electronic states, 3 runs (78 to 79 atoms): 28 to 138 s each on 16 vCPUs (AMD EPYC, Intel Xeon).", "rev-vdW-DF2 force constants of an adsorbate by finite differences in our DFT code (79 atoms): 50 s on 16 vCPUs (AMD EPYC)."]}